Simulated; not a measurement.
{"step": "CNH2* → NH2* + C*", "face": "Rh(111)", "about": "Part of a network of reactions for the thermal atomic layer deposition of Rh on itself. The slab was cut from the crystal at rev-vdW-DF2's lattice (a = 3.811 Å), and is 6.6 Å thick, with its lowest 50% of atoms held. In rev-vdW-DF2's tests of this slab with Cl, CO and an adatom, a finer k-mesh than the energies' moved an energy of adsorption by up to 0.01 eV (0.6%), a wider cell (where the site was the same) by 0.04 eV (2.1%), and more held layers by 0.06 eV (3.0%), where the percentages are of those energies' mean size. The clean slab has no moment in rev-vdW-DF2, but r²SCAN+rVV10 has a magnetic state that is 3 meV an atom lower, which isn't used.", "method": "Plane-wave PAW DFT in our DFT code. rev-vdW-DF2 made the structures and vibrations, from starts that learned potentials proposed, and r²SCAN+rVV10, optB88-vdW and RPBE are single points on those structures. optB88-vdW is close kin to rev-vdW-DF2, so their agreement shows little, and RPBE has no dispersion, so it binds large fragments too weakly. A star marks what is adsorbed. Each fragment is alone in its cell on a clean face, where a film that grows is crowded and rough. Energies are electronic, with no zero-point energy unless they say so. The slab is Rh64, with its lowest 32 atoms held, in a cell of 1.01 nm² by 22.5 Å, with a dipole correction. Its k-mesh is 2×2 shifted for structures and 3×3 shifted for energies, which are extrapolated from a Gaussian smearing of 0.2 eV. Each energy had a search for lower electronic states. rev-vdW-DF2's also tested for a magnet, and the other methods have spin only where it found one. Wavenumbers are with the slab held still, so by the reduced mass the stretch of a bond to one of its atoms is too low, by up to about half where that atom is much the lighter. Reactants and products are each at their lowest found, and apart, from runs that aren't among those timed here. Atoms count as bonded within 1.22 times the sum of their covalent radii plus 0.1 Å, and hollows of different stacking aren't told apart.", "search": "The learned potential PET-MAD began 18 scans and 40 guesses with the bonds half made, and refined the lowest, which it also tried at 24 other places. Another learned potential climbed from 32 copies of the lowest tops. DFT tried 3 of the lowest paths, and a lower one may exist. Moves between sites and conformers are taken to be faster than the step. One calculator jumped between all these structures, which is the likely cause of any warning on its trajectory's energy.", "known_errors": ["Against 15 barriers of small molecules on Ru, Rh, Ir and NiAl, derived from measurements (three are those of functionals that match molecular beams, one of them RPBE), the mean absolute error was 0.41 eV (46% of the mean size) in rev-vdW-DF2, 0.50 (55%) in r²SCAN+rVV10, 0.35 (39%) in optB88-vdW and 0.16 (18%) in RPBE. On average rev-vdW-DF2 put the 7 from the gas 0.56 eV (77%) too low, the 5 splittings on the surface 0.29 eV (31%) too low and the 3 recombinations 0.28 eV (22%) too high. In rev-vdW-DF2, 29 differences between them of over 0.2 eV (0.87 on average) were 58% off, and 86% had the right sign. So rev-vdW-DF2 missed our pass mark (0.2 eV and 25%, with differences under 50% off and 85% right in sign). RPBE met it. Trends between faces are barely tested. No measured case had a halogen, a precursor or a large ligand, or was on Mo or a silicide.", "A random 162 steps were searched again on PET-MAD alone, about three times as hard and from another seed. In rev-vdW-DF2 its top was over 0.1 eV lower (about 14% of a typical barrier) in 24, and that much higher in 11. Only 10 of the lower ones were converged saddles that lead to the products, and those were at most 0.5 eV lower.", "As a test of the program alone, VASP made r²SCAN+rVV10 single points on the same structures for 1099 steps of smaller fragments without spin. Its barriers differed from our DFT code's by a mean 0.004 eV (0.6% of their mean size), and by at most 0.03."], "outcome": "The top is a saddle that was converged on DFT's forces, with a negative curvature along its mode. DFT relaxations from its two sides gave the structures before and after it. Those could stop at 0.05 eV/Å, so either may be a shelf and no true minimum.", "top_above_the_reactants_eV": {"rev-vdW-DF2": 1.79, "r²SCAN+rVV10": 1.77, "optB88-vdW": 1.8, "RPBE": 1.88, "range": "0.11 eV, 6% of their mean size (0.03 eV without RPBE)"}, "reaction_energy_eV": {"rev-vdW-DF2": 0.33, "r²SCAN+rVV10": 0.15, "optB88-vdW": 0.34, "RPBE": 0.52, "range": "0.37 eV, 110% of their mean size (0.19 eV without RPBE)", "signs": "agree"}, "rates": {"about": "By transition-state theory, at kT/h over the highest in free energy of the top and the two sides, with no tunnelling, diffusion or count of equivalent paths. Where two fragments meet, a constant is per site, and is to be multiplied by both coverages. The adsorbate's atoms vibrate harmonically on a rigid slab, with imaginary modes and those under 50 cm⁻¹ raised to that, which understates the entropy of what is loosely bound.", "°C": [200, 300, 400], "forward": {"rev-vdW-DF2_zero_point_change_to_the_top_eV": -0.05, "rev-vdW-DF2_prefactor_over_the_top_at_300_°C_per_s": "1.7e+12", "log10_rate_constant_per_s": {"rev-vdW-DF2": [-6.4, -3.2, -0.9], "r²SCAN+rVV10": [-6.1, -2.9, -0.7], "optB88-vdW": [-6.4, -3.2, -0.9], "RPBE": [-7.4, -3.9, -1.5], "range": [1.3, 1.0, 0.8], "range_without_RPBE": [0.3, 0.3, 0.2]}}, "backward": {"rev-vdW-DF2_zero_point_change_to_the_top_eV": -0.05, "rev-vdW-DF2_prefactor_over_the_top_at_300_°C_per_s": "2.3e+13", "log10_rate_constant_per_s": {"rev-vdW-DF2": [-1.8, 0.9, 2.8], "r²SCAN+rVV10": [-3.4, -0.4, 1.7], "optB88-vdW": [-1.6, 1.1, 3.0], "RPBE": [-0.7, 1.9, 3.6], "range": [2.7, 2.3, 1.9], "range_without_RPBE": [1.8, 1.5, 1.3]}}}, "in_rev-vdW-DF2": {"apart": {"CNH2*": "C to 3 Rh", "C*": "C to 3 Rh", "NH2*": "N to 2 Rh"}, "along_the_path": {"before": {"eV_against_the_top_on_the_structures_mesh": -1.79, "parting_C1–N2_Å": 1.35, "bonded": "C to 3 Rh"}, "top": {"eV_against_the_top_on_the_structures_mesh": 0.0, "parting_C1–N2_Å": 2.17, "bonded": "C to 3 Rh; N to 1 Rh"}, "after": {"eV_against_the_top_on_the_structures_mesh": -1.33, "parting_C1–N2_Å": 3.17, "bonded": "C to 3 Rh; N to 2 Rh"}}, "at_the_top": {"bonds_to_the_slab_Å": {"C1–Rh(s)": [1.88, 1.88, 1.97], "N2–Rh(s)": [2.05]}, "own_bonds_Å": {"N2–H3": 1.02, "N2–H4": 1.02}, "bader_charge_e": -0.49, "bader_charges_e": {"C1": -0.34, "N2": -0.9, "H3": 0.37, "H4": 0.37}, "work_function_eV": {"clean": 5.43, "with_it": 5.09}, "d_band_centre_of_the_bonded_atoms_when_clean_eV": -1.77, "largest_move_of_a_slab_atom_Å": 0.14, "wavenumbers_cm-1": "325i 92 304 351 413 489 544 623 772 1461 3375 3492", "structure_Å": "C1 0.00 0.00 1.08; N2 1.63 -0.94 2.16; H3 0.97 -1.53 2.68; H4 1.81 -0.07 2.68; Rh(s) 1.49 -0.86 0.12; Rh(s) 0.08 1.60 0.08; Rh(s) -1.34 -0.86 0.08"}}, "run_times": ["a search for a fragment's poses with the learned potential PET-MAD (68 atoms): 144 s on 16 vCPUs (AMD EPYC).", "a search for a step's saddles with the learned potential PET-MAD (68 atoms): 1,311 s on 16 vCPUs (AMD EPYC).", "rev-vdW-DF2 search for a saddle and its ends in our DFT code, with the learned potential PET-MAD choosing the steps (68 atoms): 936 s on 16 vCPUs (AMD EPYC).", "rev-vdW-DF2 relaxation of a slab in our DFT code (64 atoms): 27 s on 16 vCPUs (AMD EPYC).", "rev-vdW-DF2 single point on a slab in our DFT code, with a search for lower electronic states, 3 runs (64 to 68 atoms): 21 to 308 s each on 16 vCPUs (AMD EPYC).", "r²SCAN+rVV10 single point on a slab in our DFT code, with a search for lower electronic states, 2 runs (64 to 68 atoms): 103 to 200 s each on 16 vCPUs (AMD EPYC).", "optB88-vdW single point on a slab in our DFT code, with a search for lower electronic states, 2 runs (64 to 68 atoms): 43 to 76 s each on 16 vCPUs (AMD EPYC).", "RPBE single point on a slab in our DFT code, with a search for lower electronic states, 2 runs (64 to 68 atoms): 26 to 59 s each on 16 vCPUs (AMD EPYC).", "searches for saddles and their ends with a learned potential, and not DFT (68 atoms): 15 s on one shared H100.", "rev-vdW-DF2 force constants of an adsorbate by finite differences in our DFT code (68 atoms): 328 s on 16 vCPUs (AMD EPYC)."]}